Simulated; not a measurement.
{"title": "Diffusion of Cd through Mo, by vacancies", "series": ["Cd in elemental metals, on the host's site", "Guests in Mo, on the host's site"], "method": "Plane-wave PAW DFT in our DFT code, in a neutral periodic cell of the ideal crystal, of fixed size, at 0 K, with no zero-point energy or spin–orbit coupling. The learned potential PET-OMat-S 1.0 proposed starting structures, and gives none of the values. r²SCAN relaxed them with quicker settings: a 2×2×2 k-mesh, a smearing of 0.2 eV, coarser grids, larger cores for a host's late metals, and plane waves that fade out around 390 eV. r²SCAN's energies are single points at those structures, on a 5×5×5 mesh (interpolated from a coarser one) with that cutoff at 450 eV and a search for lower electronic and magnetic states, and are extrapolated from a smearing of 0.1 eV to none. PBEsol, RPBE and optB86b-vdW gave single points on the coarse mesh, with spin only where r²SCAN has moments and with those structures stretched to each one's own lattice, and take r²SCAN's correction for the mesh.", "search": "The potential found 3 forms and tried 17 paths between them. r²SCAN then made 4 relaxations, screened the saddles that could matter by single points, and made 2 climbing-image elastic bands, from bent starts. No saddle's vibrations were calculated. The search allows one vacancy, within 5.0 Å of the guest, and at most one host atom on a wrong site, so it leaves out clusters of vacancies. This is diffusion through the perfect lattice, while in a real film grain boundaries are often much faster.", "definitions": "The migration barrier is the highest saddle of the lowest path found on which the guest can travel without end, over the defect's lowest form. The pair has to travel as a whole, so the vacancy must also get round the guest, or leave it and come back. A binding energy is positive where the two attract. The activation energies are the highest saddle over the lone guest on its site, with and without the cost of making the vacancy, and hold at low temperature while few guests are paired. But where a vacancy costs less than the binding energy, most guests on these sites are paired in equilibrium, so the one with equilibrium vacancies counts from the pair, and equals the migration barrier. Clusters aren't allowed for. A guest that prefers another sort of site has to pay that difference too. A removed host atom joins the host. A relaxation volume is by how much the defect would swell a free crystal, and directions are on the conventional cell's three axes.", "known_errors": "Against measurements, the main method's activation energies were 7% off on average (0.23 eV, and at worst 32% too low, for Pt in Pt) for self-diffusion in 9 metals, and 6% off on average (0.22 eV, and at worst 17% too high, for Al in Zr) for 14 solutes in Ni, W, Ti and Zr. Differences between guests in one host were off by 0.28 eV, which is 74% of their mean size, and 10 of the 11 over 0.3 eV had the right sign. That misses our mark for the differences. The barrier wasn't checked apart from the other terms. In tests, a final mesh 1.6 times as dense moved 9 barriers by 0.01 eV on average (0.4% of their size, and 0.03 eV at most), and 21 vacancies' formation energies by 0.03 eV on average (1.4% of their size, and 0.13 eV at most). Cells of twice the size moved 14 barriers by 0.09 eV on average (3.0% of their size, and 0.39 eV at most), and 12 vacancies' formation energies by 0.07 eV on average (2.3% of their size, and 0.29 eV at most). VASP in our DFT code's place moved 7 barriers by 0.01 eV on average (0.3% of their size, and 0.02 eV at most), and 4 vacancies' formation energies by 0.01 eV on average (0.3% of their size, and 0.02 eV at most). The search can miss a lower path or form. Of 53 routes that a test searched again, twice as hard and with other potentials, 4 ended with a saddle or a resting form over 0.1 eV lower, and 2 with one that much higher, by up to 23% of the barrier. Binding energies are less sure in proportion. The denser mesh moved 7 of them by 0.03 eV on average (9% of their size, and 0.06 eV at most), and the larger cells moved 10 by 0.04 eV (10%, and 0.14 eV at most).", "host": {"name": "Mo", "structure": "body-centred cubic", "space_group": "Im-3m (229)", "r²SCAN lattice constants, Å": [3.151, 3.151, 3.151], "r²SCAN bulk modulus, GPa": 273, "supercell": "108 sites, at least 13.37 Å from their images"}, "values": {"migration barrier, eV": {"r²SCAN": 1.47, "PBEsol": 1.37, "RPBE": 1.33, "optB86b-vdW": 1.32}, "vacancy's formation energy, eV": {"r²SCAN": 3.11, "PBEsol": 2.98, "RPBE": 2.79, "optB86b-vdW": 2.9}, "activation energy with equilibrium vacancies, eV": {"r²SCAN": 4.04, "PBEsol": 3.87, "RPBE": 3.6, "optB86b-vdW": 3.74}, "binding energy of the lowest pair, eV": {"r²SCAN": 0.54, "PBEsol": 0.48, "RPBE": 0.51, "optB86b-vdW": 0.48}, "activation energy at a fixed concentration of vacancies, eV": {"r²SCAN": 0.93, "PBEsol": 0.89, "RPBE": 0.81, "optB86b-vdW": 0.84}, "r²SCAN binding energy of a pair 4.46 Å apart, partly with the quicker settings, eV": 0.03, "the path's highest hop that moves the guest": {"in which": "the guest moves 2.2 Å", "its top over the lowest pair, eV": {"r²SCAN": 0.54, "PBEsol": 0.46, "RPBE": 0.41, "optB86b-vdW": 0.44}}, "directions": "That barrier is for travel in all three dimensions.", "agreement": "r²SCAN, PBEsol, RPBE and optB86b-vdW put the migration barrier from 1.32 to 1.47 eV, a spread of 10% of r²SCAN's value."}, "rates": {"about": "Each is log₁₀ of a rate in s⁻¹, as ν exp(−E/kT) with that functional's energy. ν is 3.3 THz, the frequency in a sine-shaped well of the limiting hop's r²SCAN height, length and mass. That leaves out the entropy and the number of equivalent hops, which can add two or more decades, and an error of 0.1 eV is 0.75 decades at 400 °C.", "one pair's passages over the highest saddle": {"100 °C": {"r²SCAN": -7.4, "PBEsol": -6.0, "RPBE": -5.4, "optB86b-vdW": -5.3}, "400 °C": {"r²SCAN": 1.5, "PBEsol": 2.3, "RPBE": 2.6, "optB86b-vdW": 2.6}, "800 °C": {"r²SCAN": 5.6, "PBEsol": 6.1, "RPBE": 6.3, "optB86b-vdW": 6.3}}, "one guest atom's, with equilibrium vacancies": {"100 °C": {"r²SCAN": -42.1, "PBEsol": -39.7, "RPBE": -36.1, "optB86b-vdW": -37.9}, "400 °C": {"r²SCAN": -17.8, "PBEsol": -16.4, "RPBE": -14.4, "optB86b-vdW": -15.5}, "800 °C": {"r²SCAN": -6.5, "PBEsol": -5.7, "RPBE": -4.4, "optB86b-vdW": -5.0}}}, "the lowest form, in r²SCAN": {"form": "The guest is on a site of Mo, 0.27 Å from its centre. Empty site: Mo (2.5 Å from the guest).", "guest's nearest atoms' distances, Å": {"Mo": [2.75, 2.75, 2.75, 2.86, 2.86, 2.86, 2.99, 2.99, 2.99, 3.01, 3.28, 3.28, 3.28]}, "guest's Bader charge, e": -0.23, "guest's Bader volume, Å³": 17.4, "guest's moment, μB": 0.0, "relaxation volume, Å³": -3.3, "atoms around the guest (x y z from it, Å)": "Mo -1.79 -1.48 1.48; Mo 1.48 -1.48 -1.79; Mo 1.48 1.79 1.48; Mo -1.74 1.74 1.45; Mo 1.45 1.74 -1.74; Mo -1.74 -1.44 -1.74; Mo 2.98 0.14 -0.14; Mo -0.14 0.14 2.98; Mo -0.15 -2.99 -0.15; Mo -1.74 1.74 -1.74; Mo -3.27 0.15 -0.15; Mo -0.15 0.15 -3.27; Mo -0.15 3.27 -0.15"}, "the highest saddle, in r²SCAN": {"on a hop in which": "an atom of Mo moves 2.66 Å", "that atom's nearest atoms' distances, Å": {"Mo": [2.65, 2.65, 2.66, 2.7, 2.7, 2.74, 3.2, 3.2], "Cd": [3.05]}, "guest's nearest atoms' distances, Å": {"Mo": [2.76, 2.76, 2.76, 2.85, 2.85, 2.85, 2.94, 3.02, 3.05, 3.07, 3.07, 3.23, 3.24, 3.24]}, "guest's Bader charge, e": -0.24, "guest's Bader volume, Å³": 16.6, "guest's moment, μB": 0.0, "relaxation volume, Å³": -2.9, "atoms around the guest (x y z from it, Å)": "Mo -1.75 -1.51 -1.50; Mo 1.52 -1.51 1.74; Mo 1.52 1.74 -1.51; Mo 1.49 1.71 1.72; Mo -1.71 1.72 -1.49; Mo -1.71 -1.49 1.73; Mo -1.69 1.70 1.70; Mo 3.02 0.10 0.10; Mo 0.87 -2.07 -2.07; Mo -0.14 0.18 -3.06; Mo -0.14 -3.06 0.18; Mo -3.22 0.11 0.11; Mo -0.10 0.12 3.23; Mo -0.10 3.24 0.12"}, "path": {"about": "Energies here are r²SCAN's with the quicker settings, over form A, which is the lowest with the final ones. These hops can be repeated without end, and each round advances the guest by 0.91 Å along [1 1 -1] on average.", "forms": {"A": {"energy, eV": 0.0, "form": "The guest is on a site of Mo, 0.27 Å from its centre. Empty site: Mo (2.5 Å from the guest)."}, "B": {"energy, eV": 0.51, "form": "The guest is on a site of Mo, 0.02 Å from its centre. Empty site: Mo (4.4 Å from the guest)."}}, "hops": [{"from": "A", "to": "B", "in which": "an atom of Mo moves 2.66 Å", "top, eV": 1.49}, {"from": "B", "to": "A", "in which": "an atom of Mo moves 2.66 Å", "top, eV": 1.49}, {"from": "A", "to": "A", "in which": "the guest moves 2.2 Å", "top, eV": 0.55}]}, "run_times": ["r²SCAN relaxation of the perfect supercell, in our DFT code (108 atoms): 127 s on 16 vCPUs (AMD EPYC).", "r²SCAN single points at the full cutoff, on the fine mesh with a search for lower electronic states, and on the coarse mesh, in our DFT code, 2 runs (107 to 108 atoms): 882 to 1,016 s each on 16 vCPUs (AMD EPYC).", "single points in PBEsol, RPBE, optB86b-vdW, in our DFT code, 2 runs (107 to 108 atoms): 163 to 174 s each on 8 vCPUs (AMD EPYC).", "relaxations of a reference crystal or molecule in each functional, in our DFT code, 4 runs (1 to 2 atoms): 5 to 22 s each on 8 vCPUs (AMD EPYC, Intel Xeon 6975P-C, Intel Xeon Platinum 8488C).", "a search for forms and paths with the learned potential PET-OMat-S 1.0, which only proposes structures (107 atoms): 186 s on 8 vCPUs (AMD EPYC).", "a stretch of the search for the lowest path, which is many r²SCAN relaxations and elastic bands, in our DFT code (107 atoms): 47 s on one H100.", "r²SCAN single points at the full cutoff, on the fine mesh with a search for lower electronic states, and on the coarse mesh, in our DFT code, 4 runs (107 to 108 atoms): 39 to 46 s each on one H100.", "single points in PBEsol, RPBE, optB86b-vdW, in our DFT code, 2 runs (107 to 108 atoms): 11 to 22 s each on one H100.", "a search for single sites' forms with the learned potential PET-OMat-S 1.0, which only proposes structures, 2 runs (107 to 108 atoms): 41 to 127 s each on 4 vCPUs (AMD EPYC).", "r²SCAN relaxations of one site, in our DFT code, 2 runs (107 to 108 atoms): 125 to 197 s each on 8 vCPUs (AMD EPYC, AMD EPYC 9755)."]}